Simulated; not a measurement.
{"formula": "Na5Li3Ti5O14", "space_group": "P1", "property": "relaxed structure and formation energy", "method": {"name": "r²SCAN", "program": "dft", "known_error": "On oxides and halides in our tests, it missed measured formation enthalpies by 0.07 eV per atom and volumes by 1% on average. Its competing phases and elements may have used any of our builds. Put on one zero, their energies agreed within 0.13 meV per atom in nine of ten, but about one magnetic run in fifty ended in another state."}, "notes": ["A learned potential took the relaxation's first steps, and DFT finished it. No distortion of lower symmetry was looked for, except any that an order of spins or orbitals brings, so the crystal may be unstable against one.", "The hull is built from a list of measured and predicted phases of these elements, in the same method. Most of those were relaxed by a learned potential and then loosely by DFT, which in a few left the potential's cell as it was.", "In our tests the cohesive energies of 22 transition metals missed by 0.4 eV per atom on average, and a compound carries its elements' errors in proportion.", "A label such as Na1 counts that element's sites, in the structure's order.", "The formation energy is relative to bcc Na, bcc Li, ω-Ti (lower in r²SCAN than its usual form) and O₂ molecules.", "In a wide-gap oxide of Ti, V, Nb, Ta, Mo or W, the gap in r²SCAN is typically 0 to 15% below the measured edge of absorption, by our tests."], "caution": "Some of these results are doubtful; see the notes after them.", "structure": {"cell": {"a": 5.177, "b": 6.967, "c": 8.153, "alpha": 90.22, "beta": 101.2, "gamma": 97.33}, "sites": [["Na", "1a", 0, 0, 0], ["Na", "1a", 0.1336, 0.3091, 0.3158], ["Na", "1a", 0.3977, 0.8459, 0.849], ["Na", "1a", 0.5607, 0.1368, 0.144], ["Na", "1a", 0.8429, 0.7109, 0.7136], ["Li", "1a", 0.0542, 0.1527, 0.6438], ["Li", "1a", 0.3434, 0.7119, 0.2153], ["Li", "1a", 0.6619, 0.4691, 0.4171], ["Ti", "1a", 0.1866, 0.4259, 0.9309], ["Ti", "1a", 0.498, 0.9894, 0.4971], ["Ti", "1a", 0.6134, 0.282, 0.7692], ["Ti", "1a", 0.7632, 0.5798, 0.0864], ["Ti", "1a", 0.9371, 0.8595, 0.3701], ["O", "1a", 0.0847, 0.6738, 0.9819], ["O", "1a", 0.1682, 0.8833, 0.5768], ["O", "1a", 0.2385, 0.9821, 0.2843], ["O", "1a", 0.32, 0.1796, 0.8792], ["O", "1a", 0.4319, 0.2691, 0.5539], ["O", "1a", 0.4558, 0.4499, 0.1598], ["O", "1a", 0.5269, 0.5366, 0.8549], ["O", "1a", 0.6121, 0.7512, 0.4552], ["O", "1a", 0.6929, 0.8286, 0.1226], ["O", "1a", 0.7036, 0.0262, 0.7308], ["O", "1a", 0.796, 0.1014, 0.4036], ["O", "1a", 0.8921, 0.3121, 0.0257], ["O", "1a", 0.9479, 0.4033, 0.7208], ["O", "1a", 0.9719, 0.5952, 0.3061]], "relaxed_in": "r²SCAN", "before_relaxation": {"source": "a calculated one from the Materials Project", "space_group": "P1", "cell": {"a": 5.234, "b": 7.042, "c": 8.266, "alpha": 90.37, "beta": 101.44, "gamma": 97.32}, "sites": [["Na", "1a", 0, 0, 0], ["Na", "1a", 0.1441, 0.3088, 0.3119], ["Na", "1a", 0.3968, 0.8462, 0.8492], ["Na", "1a", 0.5604, 0.1358, 0.1425], ["Na", "1a", 0.8384, 0.7117, 0.7135], ["Li", "1a", 0.0548, 0.1513, 0.6424], ["Li", "1a", 0.3452, 0.7063, 0.2192], ["Li", "1a", 0.7054, 0.4416, 0.4412], ["Ti", "1a", 0.1849, 0.4292, 0.9255], ["Ti", "1a", 0.4953, 0.9874, 0.4962], ["Ti", "1a", 0.6111, 0.2792, 0.7693], ["Ti", "1a", 0.7608, 0.5764, 0.0872], ["Ti", "1a", 0.9336, 0.8578, 0.3692], ["O", "1a", 0.084, 0.6726, 0.9798], ["O", "1a", 0.1671, 0.8812, 0.5746], ["O", "1a", 0.2365, 0.9808, 0.2848], ["O", "1a", 0.3188, 0.1793, 0.8763], ["O", "1a", 0.432, 0.2668, 0.554], ["O", "1a", 0.455, 0.4477, 0.1533], ["O", "1a", 0.5238, 0.5361, 0.8528], ["O", "1a", 0.6131, 0.7522, 0.4546], ["O", "1a", 0.6946, 0.8266, 0.1235], ["O", "1a", 0.7021, 0.0252, 0.7306], ["O", "1a", 0.7945, 0.1031, 0.4038], ["O", "1a", 0.8914, 0.3126, 0.021], ["O", "1a", 0.9437, 0.4042, 0.7151], ["O", "1a", 0.9711, 0.5924, 0.3058]]}}, "values": {"formation_energy_eV_per_atom": -2.803, "energy_above_hull_meV_per_atom": 17, "cohesive_energy_eV_per_atom": 5.52, "band_gap_eV": 3.68, "gap_is_direct": false, "least_direct_gap_eV": 3.76, "density_g_per_cm3": 3.48, "volume_Å3_per_atom": 10.59, "magnetic_order": "none", "dimensions_of_bonding": 3, "is_polar": true, "nearest_neighbours_Å": {"Ti–O": 1.82, "Li–O": 2.03, "Na–O": 2.25}, "neighbours": {"Na1, Na2, Na3 and Na5": "6 O at 2.25 to 2.46 Å [NaO₆ octahedron, angles 74 to 114°]", "Na4": "6 O at 2.26 to 2.35 Å [NaO₆ octahedron, angles 77 to 103°]", "Li1 and Li2": "6 O at 2.03 to 2.28 Å [LiO₆ octahedron, uneven bonds, angles 81 to 102°]", "Li3": "6 O (4 at 2.04 to 2.17 and 2 at 2.70 to 2.75 Å) [LiO₆ octahedron, uneven bonds, angles 68 to 113°]", "Ti1, Ti2, Ti4 and Ti5": "6 O at 1.85 to 2.16 Å [TiO₆ octahedron, uneven bonds, angles 78 to 100°]", "Ti3": "6 O (5 at 1.82 to 2.04 and 1 at 2.29 Å) [TiO₆ octahedron, uneven bonds, angles 76 to 102°]", "O1, O3, O4 and O10": "2 Ti at 1.94 to 2.05 Å, 1 Li at 2.10 to 2.16 Å and 3 Na at 2.26 to 2.44 Å", "O2": "2 Ti at 1.86 and 2.00 Å, 1 Li at 2.14 Å and 2 Na at 2.34 and 2.40 Å", "O5": "2 Ti at 1.82 and 2.09 Å, 2 Li at 2.17 and 2.28 Å and 1 Na at 2.28 Å", "O6": "2 Ti at 1.93 and 2.09 Å, 2 Li at 2.06 and 2.16 Å and 2 Na at 2.32 and 2.40 Å", "O7": "3 Ti at 2.04 Å and 2 Na at 2.33 and 2.39 Å", "O8 and O14": "2 Ti at 1.88 to 2.00 Å, 2 Li at 2.04 to 2.25 Å and 1 Na at 2.25 Å", "O9": "2 Ti at 1.85 and 2.16 Å, 1 Li at 2.16 Å and 3 Na (1 at 2.26, 1 at 2.35 and 1 at 2.46 Å)", "O11": "2 Ti at 1.93 and 1.96 Å, 2 Li at 2.15 and 2.75 Å and 2 Na at 2.26 and 2.35 Å", "O12": "3 Ti (1 at 1.92, 1 at 2.15 and 1 at 2.29 Å) and 3 Na (1 at 2.33, 1 at 2.34 and 1 at 2.45 Å)", "O13": "2 Ti at 1.90 and 1.94 Å, 2 Li at 2.03 and 2.70 Å and 1 Na at 2.28 Å"}, "shortest_distances_of_other_pairs_Å": {"Na–Li": 2.78, "Li–Li": 2.82, "Li–Ti": 2.84, "Na–Na": 2.9, "Ti–Ti": 2.91, "Na–Ti": 3.09}, "lowest_mixture_of_other_formulas": [{"formula": "Na8Ti5O14", "space_group": "P-1", "share_of_atoms": 0.55, "formation_energy_eV_per_atom": -2.755, "structure_is_from": "the Materials Project"}, {"formula": "Li2TiO3", "space_group": "C2/c", "share_of_atoms": 0.333, "formation_energy_eV_per_atom": -2.871, "structure_is_from": "the Materials Project"}, {"formula": "Na4Ti5O12", "space_group": "P-3", "share_of_atoms": 0.117, "formation_energy_eV_per_atom": -2.984, "structure_is_from": "the Materials Project"}], "energy_above_that_mixture_meV_per_atom": 17}, "notes_on_the_results": {"notes": ["Through its 6 O, each Na shares edges with 3 to 6 Na, 2 to 4 Li and 4 to 5 Ti, and corners with 1 to 3 Li and 3 to 5 Ti. Through its 6 O, Li1 shares edges with 4 Na, 1 Li and 6 Ti, and corners with 4 Na and 1 Li (Li–O–Li 153°). Through its 6 O, Li2 shares edges with 4 Na, 1 Li and 6 Ti, and corners with 5 Na and 1 Li (Li–O–Li 172°). Through its 6 O, Li3 shares edges with 4 Na, 2 Li and 4 Ti, and corners with 2 Li (Li–O–Li 153 to 172°) and 4 Ti. Through its 6 O, each Ti shares edges with 4 to 5 Na, 2 to 4 Li and 3 to 4 Ti, and corners with 4 to 5 Na and 0 to 2 Li.", "Learned potentials relaxed some other structures of this formula and put them higher, and DFT didn't calculate them, so one may still be lower.", "No moments survive from a start with parallel spins.", "The band gap is indirect, from Γ to the zone-boundary point k = (0.5, 0, −0.5). The least direct gap lies at the zone-boundary point k = (0, 0.5, 0). Here k is in the reciprocal axes of the conventional cell."]}, "run_times": {"relaxation_and_ground_state": ["The learned potential PET-MAD, first guess at the structure, which DFT may not use (27 atoms): 19 s on 4 vCPUs (Intel Xeon).", "r²SCAN single point, 2 runs (27 atoms): 40 s (40 k-points, spin-polarised) and 88 s (144 k-points) on 4 vCPUs.", "r²SCAN relaxation (27 atoms, 40 k-points, 8 steps): 25 s on 16 vCPUs (Intel Xeon).", "r²SCAN single point with band energies (27 atoms, 40 k-points, bands at 128 k-points): 16 s on 16 vCPUs (AMD EPYC).", "r²SCAN single point with band energies (27 atoms, 40 k-points, bands at 51 k-points): 32 s on 4 vCPUs (AMD EPYC 9R45).", "Together these used 23 vCPU-minutes."]}}